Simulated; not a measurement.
{"formula": "Hf3Fe2Rh", "space_group": "P4/mmm", "property": "orbital make-up of the electronic states", "method": {"name": "r²SCAN, with Löwdin's projections of the states", "program": "our DFT code", "known_error": "In our tests on 61 crystals, our DFT code and VASP agreed within 0.05 eV on a centre and 1 point on a share nine times in ten, but another choice of orbitals often changes a share by 10 to 60% of itself, and typically moves a centre by 0.1 eV, or by 0.3 for an early metal's d and 0.7 for a metal's p."}, "notes": ["Our DFT code projects the states on free atoms' orbitals, made orthogonal by Löwdin's method, and our own script averages over energy, so counts and shares are approximate.", "A shell's centre is the mean energy of the middle 80% of its filled states, over all its element's atoms, and its marks are the means around their 10% and 90% points. Its count includes its share of the bonds, so a formally empty shell has one too.", "Energies are from the Fermi level, and states are counted down to −12 eV, or −17 for Hf 5d. A shell may have gaps between its marks, so its centre is a mean and needn't be a level. Weight in a distant band can pull a mark far out, and the centre too.", "Densities of states are of both spins, and are converged to about 5%, except beside narrow peaks and in dips. Those at the Fermi level are averaged over about 0.1 eV, so beside a steep edge they take in its tail.", "The rest of the states lies in shells that aren't named, such as most elements' outer s, or in no orbital, as between the atoms. Most metals' empty p shells aren't projected on, so their neighbours' counts and shares take in part of that weight.", "These states are calculated without spin–orbit coupling, which would split Hf 5d.", "The remaining notes are on the crystal's structure and ground state.", "r²SCAN puts the magnetic metals Cr, Fe and Co too low in energy beside many of their compounds, so one that has been made can seem unstable, most of all where that element is among its competing phases.", "r²SCAN can give a metal moments that are too large, or that the real one lacks, and can choose the wrong order."], "structure": {"cell": {"a": 3.175, "c": 9.603}, "sites": [["Hf", "1a", 0, 0, 0], ["Hf", "2g", 0, 0, 0.3234], ["Fe", "2h", 0.5, 0.5, 0.168], ["Rh", "1d", 0.5, 0.5, 0.5]], "relaxed_in": "r²SCAN", "starting_structure": "a calculated one from the Alexandria database"}, "values": {"filled_shells": {"Hf 5d": {"electrons_per_atom": 3.0, "centre_eV": -2.57, "lower_mark_eV": -4.6, "upper_mark_eV": -0.9}, "Fe 3d": {"electrons_per_atom": 6.9, "centre_eV": -1.65, "lower_mark_eV": -3.1, "upper_mark_eV": -0.6}, "Rh 4d": {"electrons_per_atom": 8.3, "centre_eV": -3.38, "lower_mark_eV": -4.7, "upper_mark_eV": -1.7}}, "states_at_the_fermi_level_per_eV_per_atom": 0.45, "mean_states_per_eV_per_atom_in_ranges_from_the_fermi_level": {"−1.5 to 0 eV": 1.13, "−0.3 to 0 eV": 0.5, "0 to 0.3 eV": 0.51, "0 to 1.5 eV": 0.7}, "shares_at_the_fermi_level_percent": {"Hf 5d": 36, "Fe 3d": 31, "Rh 4d": 15, "the rest": 19}, "states_at_the_fermi_level_per_eV_per_atom_of_its_element": {"Hf 5d": 0.32, "Fe 3d": 0.41, "Rh 4d": 0.4}}, "ground_state": {"method": "r²SCAN", "program": "our DFT code", "energy_above_hull_meV_per_atom": 32, "magnetic_order": "ferromagnetic"}, "notes_on_the_results": {"notes": ["Within 1.5 eV of the Fermi level the density of states, per eV and atom and averaged over about 0.1 eV, is highest (1.96) at −1.30 eV. Within 1.5 eV of the Fermi level it is lowest (0.44) at −0.05 eV."]}, "run_times": {"this_property": ["Our DFT code, r²SCAN single point with density of states (6 atoms, 484 k-points, 3,087-point k-mesh for the density of states, spin-polarised): 31 s on 16 vCPUs (AMD EPYC)."]}}